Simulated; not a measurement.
{"formula": "SmRh3", "space_group": "P6_3/mmc", "property": "band gap", "method": {"name": "HSE06, without phonons or spin–orbit coupling", "program": "our DFT code", "known_error": "In our tests HSE06 closed several narrow gaps, of up to 0.3 eV, and an optical one of 0.75 eV. A zero can also be false where the real crystal has a lower symmetry."}, "notes": ["The remaining notes are on the crystal's structure and ground state.", "Sm is calculated as trivalent, with its 4f electrons held in the core, so their moment and levels are left out. Its PAW file is pslibrary's, regenerated with an added f projector that was set by agreement with VASP."], "structure": {"cell": {"a": 5.258, "c": 17.47}, "sites": [["Sm", "2c", "1/3", "2/3", 0.25], ["Sm", "4f", "1/3", "2/3", 0.0421], ["Rh", "2a", 0, 0, 0], ["Rh", "2b", 0, 0, 0.25], ["Rh", "2d", "1/3", "2/3", 0.75], ["Rh", "12k", 0.1669, 0.3338, 0.6274]], "relaxed_in": "r²SCAN", "starting_structure": "a calculated one from the Materials Project"}, "values": {"band_gap_eV": 0.0}, "ground_state": {"method": "r²SCAN", "program": "our DFT code", "energy_above_hull_meV_per_atom": 0, "band_gap_eV": 0.0, "magnetic_order_without_4f_moments": "none"}, "run_times": {"this_property": ["Our DFT code, HSE06 single point with band energies (24 atoms, 50 k-points, bands at 7 k-points): 6.8 min on 32 vCPUs (AMD EPYC)."]}}